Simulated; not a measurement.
{"formula": "CdZnTeSe", "space_group": "R3m", "property": "relaxed structure and formation energy", "method": {"name": "r²SCAN+rVV10", "program": "dft"}, "notes": ["A learned potential took the relaxation's first steps, and DFT finished it. No distortion of lower symmetry was looked for, except any that an order of spins or orbitals brings, so the crystal may be unstable against one.", "The values with spin–orbit coupling rest on a further run, with no atom moved. All the others leave it out.", "The hull is built from a list of measured and predicted phases of these elements, in the same method. Most of those were relaxed by a learned potential and then loosely by DFT, which in a few left the potential's cell as it was.", "The relaxed crystal is itself among the listed phases, one from the Materials Project.", "Its two gaps alone don't show whether spin–orbit coupling has inverted the bands.", "With spin–orbit coupling a gap in r²SCAN+rVV10 is usually too narrow, unless the bands are inverted, so it needn't be nearer the real one than the gap without."], "caution": "Some of these results are doubtful; see the notes after them.", "values": {"formation_energy_eV_per_atom": -0.567, "energy_above_hull_meV_per_atom": 105, "cohesive_energy_eV_per_atom": 2.62, "band_gap_eV": 0.35, "gap_is_direct": true, "least_direct_gap_eV": 0.35, "density_g_per_cm3": 5.65, "volume_Å3_per_atom": 28.25, "magnetic_order": "none", "formation_energy_with_spin_orbit_eV_per_atom": -0.563, "band_gap_with_spin_orbit_eV": 0.09, "least_direct_gap_with_spin_orbit_eV": 0.09, "dimensions_of_bonding": 3, "is_polar": true, "nearest_neighbours_Å": {"Zn–Se": 2.56, "Cd–Se": 2.62, "Zn–Te": 2.62}, "neighbours": {"Cd": "1 Se at 2.62 Å and 3 Te at 2.75 Å [CdSeTe₃ tetrahedron, angles 102 to 116°]", "Zn": "3 Se at 2.56 Å and 1 Te at 2.62 Å [ZnSe₃Te tetrahedron, angles 105 to 113°]", "Te": "1 Zn at 2.62 Å and 3 Cd at 2.75 Å", "Se": "3 Zn at 2.56 Å and 1 Cd at 2.62 Å"}, "lowest_mixture_of_other_formulas": [{"formula": "CdTe", "space_group": "F-43m", "share_of_atoms": 0.5, "formation_energy_eV_per_atom": -0.517, "structure_is_from": "the Materials Project"}, {"formula": "ZnSe", "space_group": "F-43m", "share_of_atoms": 0.5, "formation_energy_eV_per_atom": -0.828, "structure_is_from": "the Materials Project"}], "energy_above_that_mixture_meV_per_atom": 105}, "structure": {"cell": {"a": 4.278, "c": 21.39}, "sites": [["Cd", "3a", 0, 0, 0], ["Zn", "3a", 0, 0, 0.4873], ["Te", "3a", 0, 0, 0.6099], ["Se", "3a", 0, 0, 0.1226]], "relaxed_in": "r²SCAN+rVV10", "before_relaxation": {"source": "a calculated one from the Alexandria database", "space_group": "R3m", "cell": {"a": 4.354, "c": 21.683}, "sites": [["Cd", "3a", 0, 0, 0], ["Zn", "3a", 0, 0, 0.4881], ["Te", "3a", 0, 0, 0.6109], ["Se", "3a", 0, 0, 0.123]]}}, "notes_on_the_results": {"notes": ["With a gap as narrow as this crystal's, r²SCAN+rVV10 can put the wrong valley lowest, as it does in Ge.", "Through its 3 Te and 1 Se, Cd shares corners with 6 Cd (Cd–Te–Cd 102°) and 6 Zn. Through its 1 Te and 3 Se, Zn shares corners with 6 Cd and 6 Zn (Zn–Se–Zn 113°).", "The formation energy is relative to hcp Cd, hcp Zn, trigonal Te and trigonal Se.", "Another structure of this formula, one from the Materials Project in space group P3m1, lies 2 meV per atom above the crystal, which counts as a tie, and has nearly the same volume.", "No moments survive from a start with parallel spins.", "The band gap is direct, at Γ.", "In r²SCAN+rVV10, a gap as narrow as this crystal's is often half the real one, or less."], "on_the_method": {"known_error": "On compounds with a large volume per atom in our tests, it missed measured formation enthalpies by 0.06 eV per atom and volumes by 1.7% on average. Its competing phases and elements may have used any of our builds. Put on one zero, their energies agreed within 0.13 meV per atom in nine of ten, but about one magnetic run in fifty ended in another state."}}, "run_times": {"relaxation_and_ground_state": ["The learned potential PET-MAD, first guess at the structure, which DFT may not use (4 atoms): 12 s on 4 vCPUs (Intel Xeon).", "r²SCAN+rVV10 single point, 5 runs (4 atoms): from 6 s (108 k-points, light settings) to 10 s (392 k-points) on 4 vCPUs (AMD EPYC), summing to 41 s.", "r²SCAN+rVV10 relaxation (4 atoms, 196 k-points, 5 steps): 16 s on 4 vCPUs (AMD EPYC).", "r²SCAN+rVV10 single point with band energies, 4 runs (4 atoms, 242 k-points): from 7 s (bands at 12 k-points) to 19 s (bands at 150 k-points) on 4 vCPUs (AMD EPYC), summing to 45 s.", "r²SCAN+rVV10+SOC single point with band energies (4 atoms, 108 k-points, bands at 8 k-points): 14 s on 4 vCPUs (AMD EPYC).", "r²SCAN+rVV10+SOC single point with band energies (4 atoms, 108 k-points, with a search for the band edges over many further k-points): 7 s on 16 vCPUs (AMD EPYC).", "Together these used 10 vCPU-minutes."]}}